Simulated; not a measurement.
{"formula": "PbAlIO6", "space_group": "P312", "property": "phonon spectrum", "method": {"name": "harmonic phonons by finite displacements in r²SCAN", "program": "The DFT code for the forces and phonopy 4.13 for the dynamical matrices, with our own scripts for the force constants, their interpolation and the sums", "known_error": "In our tests of r²SCAN on insulators without moments, the highest optical frequency at Γ, without any longitudinal shift, was typically 1.3% from the measured one (91 crystals) and the entropy at 298 K 1.2% (62), with nine in ten within about 6 and 4%, but one soft polar mode was 30% too low. Those tests had phonopy's usual interpolation, and not this one, which hasn't been tested against measurement. It's least sure for the softest sound waves, which it can make too stiff or too soft, and so for the displacements, above all in layers, chains or molecules."}, "notes": ["The force constants are from frozen waves at 4 distinct wavevectors, on a superlattice that is at least 10 Å across.", "The LO–TO splitting is from Born charges and ε∞ found by perturbation theory with r²SCAN.", "The optical frequencies at Γ are without the shift of the longitudinal modes.", "The sums over the modes are given whether or not the crystal survives to each temperature, and leave out anharmonicity and thermal expansion.", "An instability between the calculated wavevectors could be missed, as could a weak one to a uniform strain.", "The Debye temperature is that of a Debye spectrum with the same mean frequency, and can lie far from the usual one, which rests on the sound waves.", "The vibrations are calculated without spin–orbit coupling, which can shift them with such heavy atoms.", "The remaining notes are on the crystal's structure and ground state.", "The gap in r²SCAN is typically 20 to 30% too narrow, by our tests."], "values": {"has_imaginary_modes": false, "highest_frequency_cm-1": 769, "optical_frequencies_at_gamma_cm-1": [81, 81, 85, 231, 231, 242, 263, 324, 330, 330, 427, 427, 457, 457, 543, 543, 570, 599, 599, 627, 656, 708, 708, 710], "highest_longitudinal_frequency_at_gamma_cm-1": 767, "frequencies_at_zone_boundary_cm-1": {"L": [49, 63, 66, 86, 122, 161, 205, 234, 261, 278, 279, 346, 347, 377, 442, 481, 516, 523, 552, 606, 610, 636, 641, 669, 702, 715, 721], "M": [54, 63, 76, 79, 130, 164, 212, 242, 246, 285, 285, 343, 353, 388, 423, 487, 514, 524, 548, 612, 619, 641, 658, 661, 691, 718, 734], "A": [58, 58, 71, 71, 111, 125, 223, 223, 252, 299, 306, 340, 340, 435, 435, 457, 457, 547, 547, 594, 625, 628, 628, 689, 689, 706, 769]}, "dispersion_cm-1": {"(ζ, 0, 0)": {"ζ = 0": [0, 0, 0, 81, 85, 106, 231, 231, 242, 263, 324, 330, 338, 427, 441, 457, 469, 543, 570, 593, 599, 627, 656, 671, 708, 710, 750], "ζ = 1/4*": [39, 52, 76, 84, 100, 149, 198, 236, 244, 272, 304, 348, 359, 405, 417, 482, 487, 536, 558, 600, 610, 635, 657, 666, 700, 713, 743], "ζ = 1/2": [54, 63, 76, 79, 130, 164, 212, 242, 246, 285, 285, 343, 353, 388, 423, 487, 514, 524, 548, 612, 619, 641, 658, 661, 691, 718, 734]}, "(ζ, ζ, 0)": {"ζ = 0": [0, 0, 0, 81, 85, 106, 231, 231, 242, 263, 324, 330, 338, 427, 441, 457, 469, 543, 570, 593, 599, 627, 656, 671, 708, 710, 750], "ζ = 1/3*": [64, 64, 66, 118, 145, 162, 206, 213, 251, 283, 285, 362, 364, 384, 413, 500, 506, 519, 545, 610, 631, 645, 653, 655, 709, 715, 716], "ζ = 1/2": [54, 63, 76, 79, 130, 164, 212, 242, 246, 285, 285, 343, 353, 388, 423, 487, 514, 524, 548, 612, 619, 641, 658, 661, 691, 718, 734]}, "(0, 0, ζ)": {"ζ = 0": [0, 0, 0, 81, 81, 152, 231, 231, 248, 278, 324, 330, 330, 427, 427, 457, 457, 543, 543, 592, 599, 599, 627, 708, 708, 710, 767], "ζ = 1/4*": [36, 37, 67, 77, 80, 145, 227, 228, 250, 285, 318, 335, 337, 430, 433, 457, 458, 545, 545, 593, 610, 612, 626, 699, 701, 708, 768], "ζ = 1/2": [58, 58, 71, 71, 111, 125, 223, 223, 252, 299, 306, 340, 340, 435, 435, 457, 457, 547, 547, 594, 625, 628, 628, 689, 689, 706, 769]}}, "density_of_states": {"bin_width_cm-1": 40, "percent_of_modes": [0, 11, 6, 3, 4, 5, 7, 4, 5, 5, 5, 2, 6, 6, 2, 11, 6, 8, 4, 0]}, "mean_frequency_cm-1": 397, "mean_frequency_by_element_cm-1": {"Pb": 70, "Al": 413, "I": 278, "O": 468}, "debye_temperature_of_the_mean_frequency_K": 761, "widest_gap_cm-1": 15, "branch_groups": [{"branches": 11, "range_cm-1": [0, 324], "kinetic_energy_percent": {"O": 48, "Pb": 27, "I": 18}}, {"branches": 4, "range_cm-1": [330, 442], "kinetic_energy_percent": {"O": 69, "Al": 23}}, {"branches": 12, "range_cm-1": [457, 769], "kinetic_energy_percent": {"O": 83, "Al": 11}}], "zero_point_energy_meV_per_atom": 73.8, "vibrational_free_energy_meV_per_atom": {"50 K": 73, "100 K": 71, "200 K": 62, "298 K": 46, "600 K": -38, "1000 K": -204}, "vibrational_entropy_J_per_K_mol_atoms": {"50 K": 2.1, "100 K": 5.7, "200 K": 12.7, "298 K": 19.0, "600 K": 33.5, "1000 K": 45.5}, "isochoric_heat_capacity_J_per_K_mol_atoms": {"50 K": 3.5, "100 K": 7.2, "200 K": 13.7, "298 K": 17.9, "600 K": 22.7, "1000 K": 24.1}, "isochoric_specific_heat_at_298_K_J_per_g_K": 0.353, "mean_on_site_force_constant_N_per_m": {"Pb": 77, "Al": 309, "I": 895, "O": 242}, "rms_displacement_along_one_axis_at_298_K_Å": {"Pb": 0.096, "Al": 0.072, "I": 0.061, "O": 0.085}, "rms_displacement_along_one_axis_at_0_K_Å": {"Pb": 0.036, "Al": 0.045, "I": 0.029, "O": 0.055}, "rms_displacement_by_axis_at_298_K_Å": {"Pb": {"c": 0.092, "perpendicular to c": 0.098}, "Al": {"c": 0.085, "perpendicular to c": 0.065}, "I": {"c": 0.071, "perpendicular to c": 0.056}, "O": {"c": 0.092, "perpendicular to c": 0.081}}}, "structure": {"cell": {"a": 5.055, "c": 5.474}, "sites": [["Pb", "1a", 0, 0, 0], ["Al", "1d", "1/3", "2/3", 0.5], ["I", "1f", "2/3", "1/3", 0.5], ["O", "6l", 0.3836, 0.0038, 0.6933]], "relaxed_in": "r²SCAN", "starting_structure": "a calculated one from the Alexandria database"}, "ground_state": {"method": "r²SCAN", "program": "dft", "energy_above_hull_meV_per_atom": 0, "magnetic_order": "none"}, "notes_on_the_results": {"notes": ["For the interpolation, each force constant, apart from the dipoles' part, which is summed by Ewald's method, is shared among its pair's periodic images, with weights that fall as the seventh power of their distance, and the shares are then adjusted to meet Born and Huang's conditions of rotational invariance and zero stress. That leaves the modes at the superlattice's own wavevectors as they were calculated.", "The zone's boundary is listed only where a wave doubles the cell. The softest mode there has 83% of its kinetic energy on Pb, and moves the atoms mostly perpendicular to c. Pb moves furthest.", "The dispersion's lines are in the reciprocal axes of the conventional cell, and run from Γ up to the wave that doubles the primitive cell. A point with * is interpolated, which is least sure for the lowest branches, and can make a real mode imaginary, or an imaginary one real. At ζ = 0 the longitudinal modes have their shift for that direction."]}, "run_times": {"this_property": ["r²SCAN single point, 13 runs (9 atoms, 192 k-points): 22 to 40 s each on 4 vCPUs (Intel Xeon), summing to 7.0 min.", "r²SCAN single point, 34 runs (18 atoms, 96 k-points): 5 to 24 s each on 16 vCPUs, summing to 6.7 min.", "r²SCAN DFPT permittivity and Born charges with their ground state (9 atoms, 150 k-points, further k-points of its own for the field's response): 7 s on 16 vCPUs (AMD EPYC).", "phonopy, phonon spectrum and thermal properties from given force constants (9 atoms): 3 s on 4 vCPUs (AMD EPYC).", "phonopy, phonon spectrum and thermal properties from given force constants (9 atoms): 17 s on 1 vCPU (Intel Xeon).", "phonopy, phonon density of states from given force constants (9 atoms): 7 s on 1 vCPU (Intel Xeon).", "phonopy, phonon dispersion from given force constants (9 atoms): 1 s on 1 vCPU (Intel Xeon).", "Together these used 2.3 vCPU-hours."]}}